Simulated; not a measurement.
{"formula": "CsLiTe2", "space_group": "I-42d", "property": "relaxed structure and formation energy", "method": {"name": "r²SCAN+rVV10", "program": "dft"}, "notes": ["A learned potential took the relaxation's first steps, and DFT finished it. No distortion of lower symmetry was looked for, except any that an order of spins or orbitals brings, so the crystal may be unstable against one.", "The values with spin–orbit coupling rest on a further run, with no atom moved. All the others leave it out.", "The hull is built from a list of measured and predicted phases of these elements, in the same method. Most of those were relaxed by a learned potential and then loosely by DFT, which in a few left the potential's cell as it was.", "The formation energy is relative to bcc Cs, bcc Li and trigonal Te.", "Our list of phases has no other structure of this formula, so none was compared."], "caution": "Some of these results are doubtful; see the notes after them.", "structure": {"cell": {"a": 5.982, "c": 18.082}, "sites": [["Cs", "4a", 0, 0, 0], ["Li", "4b", 0, 0, 0.5], ["Te", "8d", 0.4475, 0.25, 0.125]], "relaxed_in": "r²SCAN+rVV10", "before_relaxation": {"source": "a calculated one from the Alexandria database", "space_group": "I-42d", "cell": {"a": 6.047, "c": 18.336}, "sites": [["Cs", "4a", 0, 0, 0], ["Li", "4b", 0, 0, 0.5], ["Te", "8d", 0.4445, 0.25, 0.125]]}}, "values": {"formation_energy_eV_per_atom": -0.936, "energy_above_hull_meV_per_atom": 83, "cohesive_energy_eV_per_atom": 2.79, "band_gap_eV": 0.0, "states_at_fermi_level_per_eV_per_atom": null, "unenhanced_sommerfeld_coefficient_mJ_per_K2_per_mol_of_atoms": null, "density_g_per_cm3": 4.05, "volume_Å3_per_atom": 40.45, "magnetic_order": "none", "formation_energy_with_spin_orbit_eV_per_atom": -0.931, "band_gap_with_spin_orbit_eV": 0.0, "states_at_fermi_level_with_spin_orbit_per_eV_per_atom": null, "dimensions_of_bonding": 3, "is_polar": false, "nearest_neighbours_Å": {"Li–Te": 2.73, "Cs–Te": 3.81}, "neighbours": {"Cs": "8 Te (4 at 3.81 and 4 at 4.27 Å) and 4 Li at 4.23 Å", "Li": "4 Te at 2.73 Å [LiTe₄, with angles of 68 and 133°]", "Te": "2 Li at 2.73 Å (167° apart), 2 Te at 3.06 Å and 4 Cs (2 at 3.81 and 2 at 4.27 Å)"}, "lowest_mixture_of_other_formulas": [{"formula": "Cs2Te3", "space_group": "Cmc2_1", "share_of_atoms": 0.625, "formation_energy_eV_per_atom": -0.924, "structure_is_from": "the Materials Project"}, {"formula": "Li2Te", "space_group": "Fm-3m", "share_of_atoms": 0.375, "formation_energy_eV_per_atom": -1.178, "structure_is_from": "the Materials Project"}], "energy_above_that_mixture_meV_per_atom": 83}, "notes_on_the_results": {"notes": ["Its filled and empty bands overlap or come close between the points of the k-mesh that was tried first. So its energy is from a series of denser meshes, the last two of which agree within 1 meV per atom.", "Its states at the Fermi level have no value, since they don't settle with the k-mesh.", "Through its 4 Te, Li shares corners with 4 Li (Li–Te–Li 167°). That count leaves out Cs.", "The relaxed crystal is itself among the listed phases, one from Alexandria.", "No moments survive from a start with parallel spins. The first, coarse run had moments, which died in the relaxation.", "Any gap is under 0.05 eV, as the valence and conduction bands touch or nearly do.", "With spin–orbit coupling it has no gap, as the valence and conduction bands overlap by at least 0.02 eV. Without it there is none, as they overlap by at least 0.02 eV. The two overlaps come from different k-points, so a change in them needn't all be the coupling's.", "Its bands, in r²SCAN+rVV10, touch or overlap only slightly, and that functional can close a real gap."], "on_the_method": {"known_error": "On compounds with a large volume per atom in our tests, it missed measured formation enthalpies by 0.06 eV per atom and volumes by 1.7% on average. Its competing phases and elements may have used any of our builds. Put on one zero, their energies agreed within 0.13 meV per atom in nine of ten, but about one magnetic run in fifty ended in another state."}}, "run_times": {"relaxation_and_ground_state": ["The learned potential PET-MAD, first guess at the structure, which DFT may not use (8 atoms): 8 s on 4 vCPUs (AMD EPYC).", "r²SCAN+rVV10 single point (8 atoms, 32 k-points, spin-polarised): 9 s on 4 vCPUs (AMD EPYC).", "r²SCAN+rVV10 relaxation, 3 runs (8 atoms, 147 k-points): from 12 s (2 steps) to 27 s (spin-polarised, 7 steps) on 16 vCPUs (Intel Xeon), summing to 61 s.", "r²SCAN+rVV10 single point with band energies, 4 runs (8 atoms): from 12 s (147 k-points, bands at 14 k-points) to 32 s (147 k-points, bands at 40 k-points) on 4 vCPUs, summing to 69 s.", "r²SCAN+rVV10 single point with band energies, 2 runs (8 atoms, bands at 212 k-points): 26 s (147 k-points) and 31 s (32 k-points) on 16 vCPUs (Intel Xeon).", "r²SCAN+rVV10 relaxation (8 atoms, 288 k-points, 6 steps): 86 s on 4 vCPUs (Intel Xeon).", "r²SCAN+rVV10 relaxation, 2 runs (8 atoms, 2,048 k-points): 47 s (2 steps) and 88 s (5 steps) on 16 vCPUs (Intel Xeon).", "r²SCAN+rVV10 single point, 2 runs (8 atoms): 49 s (784 k-points) and 89 s (2,048 k-points) on 4 vCPUs (Intel Xeon).", "r²SCAN+rVV10 single point with band energies, 4 runs (8 atoms, 147 k-points): from 22 s (bands at 9 k-points) to 80 s (bands at 211 k-points) on 4 vCPUs (Intel Xeon), summing to 2.7 min.", "r²SCAN+rVV10 single point with density of states (8 atoms, 75 k-points, 600-point k-mesh for the density of states): 33 s on 4 vCPUs (Intel Xeon).", "r²SCAN+rVV10+SOC single point with density of states (8 atoms, 75 k-points, 600-point k-mesh for the density of states): 2.0 min on 4 vCPUs (Intel Xeon).", "r²SCAN+rVV10+SOC single point with band energies (8 atoms, 75 k-points, bands at 10 k-points): 73 s on 4 vCPUs (Intel Xeon).", "Together these used 1.9 vCPU-hours."]}}